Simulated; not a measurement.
{"formula": "MnFe7", "space_group": "I4/mmm", "property": "plasma frequency and Fermi velocity", "method": {"name": "r²SCAN", "program": "The DFT code and BoltzTraP2 26.3.1", "known_error": "In our tests on 28 metals, its plasma frequencies missed the measured ones by 13% in the median and were mostly too high, most of all in the magnets Fe and FeSn, at 1.7 and 2.6 times the measured."}, "notes": ["BoltzTraP2 interpolated the bands from 3434 irreducible k-points. The sums over the Fermi surface are at 300 K, without spin–orbit coupling. The plasma frequency is Drude's, unscreened. All electrons are taken to have one mean free path λ, which isn't calculated. Correlations that make electrons heavier are left out.", "These are the figures of the magnetic order that is given, and can change much with that order.", "The remaining notes are on the crystal's structure and ground state.", "r²SCAN puts the magnetic metals Cr, Fe and Co too low in energy beside many of their compounds, so one that has been made can seem unstable, most of all where that element is among its competing phases.", "r²SCAN can give a metal moments that are too large, or that the real one lacks, and can choose the wrong order."], "values": {"plasma_frequency_eV": 5.13, "rms_fermi_velocity_1e5_m_per_s": 4.33, "resistivity_times_mean_free_path_1e-16_ohm_m2": 10.6, "lowest_plasma_frequency_eV": 5.12, "highest_plasma_frequency_eV": 5.15, "resistivity_times_mean_free_path_along_best_axis_1e-16_ohm_m2": 9.88, "resistivity_times_mean_free_path_along_worst_axis_1e-16_ohm_m2": 12.2, "spin_polarisation_of_current_percent": 56}, "structure": {"cell": {"a": 4.098, "c": 11.614}, "sites": [["Mn", "2a", 0, 0, 0], ["Fe", "2b", 0, 0, 0.5], ["Fe", "4e", 0, 0, 0.2483], ["Fe", "8g", 0, 0.5, 0.1295]], "relaxed_in": "r²SCAN", "starting_structure": "a calculated one from the Alexandria database"}, "ground_state": {"method": "r²SCAN", "program": "dft", "energy_above_hull_meV_per_atom": 59, "magnetic_order": "ferromagnetic"}, "notes_on_the_results": {"notes": ["The plasma frequency is 5.12 eV in the ab plane and 5.15 along c, with a root mean square of 5.13.", "The resistivity times λ is 9.88 × 10⁻¹⁶ Ω m² in the ab plane and 12.2 along c, with a harmonic mean of 10.6.", "The mean plasma frequency is 4.53 eV for the majority spin and 2.41 eV for the minority spin, which add in squares. In these sums the two spins have 0.13 and 0.52 states per eV and atom, with root-mean-square velocities of 8.59 and 2.28 × 10⁵ m/s. With one relaxation time, the current's spin polarisation is 56%, in favour of the majority spin."]}, "run_times": {"this_property": ["r²SCAN single point with band energies, 19 runs (8 atoms, 864 k-points, spin-polarised): from 9 s (bands at 87 k-points) to 25 s (bands at 429 k-points) on 16 vCPUs (AMD EPYC), summing to 6.1 min.", "BoltzTraP2, band interpolation and Boltzmann transport, 4 runs (8 atoms): from 31 s (18 bands, 87 irreducible k-points) to 37 s (18 bands, 1,237 irreducible k-points) on 4 vCPUs (AMD EPYC), summing to 2.3 min.", "BoltzTraP2, band interpolation and Boltzmann transport (8 atoms, 18 bands, 3,434 irreducible k-points): 84 s on 32 vCPUs (AMD EPYC).", "Together these used 2.5 vCPU-hours."]}}